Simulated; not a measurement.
{"formula": "Sr3Pd2P3", "space_group": "Cmcm", "property": "Bader charges", "method": {"name": "r²SCAN, with Bader's analysis of the density", "program": "our DFT code", "known_error": "In our tests on over 100 crystals, our DFT code's and VASP's mean charges of an element differed by 0.01 e in the median, and by about 0.3 e at most, in perchlorates, where our DFT code's match a calculation with all the electrons."}, "notes": ["Sites are numbered by element in the order of the structure's list, and are given only where an element's atoms differ by 0.05 e or more.", "A Bader charge is not an oxidation state: in a salt it's usually smaller, and in an alloy it also counts how the atoms share the space.", "Our own script averages the atoms' charges, and gives any maximum of the density on a bond between two like atoms of a non-metal or metalloid to those atoms.", "Electrons between the atoms, as in an electride, count as an atom's unless the density has a maximum there."], "values": {"mean_charges_e": {"Sr": 1.41, "Pd": -0.59, "P": -1.01}, "charges_of_unlike_sites_e": {"Sr1": 1.37, "Sr2": 1.43, "P1": -1.36, "P2": -0.84}, "mean_basin_volumes_Å3": {"Sr": 18.8, "Pd": 23.3, "P": 26.3}}, "structure": {"cell": {"a": 4.235, "b": 11.069, "c": 15.521}, "sites": [["Sr", "4c", 0, 0.057, 0.25], ["Sr", "8f", 0, 0.3486, 0.0945], ["Pd", "8f", 0, 0.3642, 0.6169], ["P", "4c", 0, 0.7647, 0.25], ["P", "8f", 0, 0.0692, 0.0528]], "relaxed_in": "r²SCAN", "starting_structure": "a calculated one from the Alexandria database"}, "ground_state": {"method": "r²SCAN", "program": "our DFT code", "energy_above_hull_meV_per_atom": 34, "magnetic_order": "none"}, "run_times": {"this_property": ["Our DFT code, r²SCAN single point with Bader charges (16 atoms, 288 k-points): 18 s on 16 vCPUs (AMD EPYC)."]}}